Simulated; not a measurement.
{"formula": "Au2HfTe3", "space_group": "P2_1/m", "property": "Bader charges", "method": {"name": "r²SCAN+rVV10, with Bader's analysis of the density", "program": "our DFT code", "known_error": "In our tests on over 100 crystals, our DFT code's and VASP's mean charges of an element differed by 0.01 e in the median, and by about 0.3 e at most, in perchlorates, where our DFT code's match a calculation with all the electrons."}, "notes": ["Sites are numbered by element in the order of the structure's list, and are given only where an element's atoms differ by 0.05 e or more.", "A Bader charge is not an oxidation state: in a salt it's usually smaller, and in an alloy it also counts how the atoms share the space.", "Our own script averages the atoms' charges, and gives any maximum of the density on a bond between two like atoms of a non-metal or metalloid to those atoms.", "Electrons between the atoms, as in an electride, count as an atom's unless the density has a maximum there.", "The values leave out spin–orbit coupling."], "caution": "The crystal's structure or ground state is in some doubt; see the notes after the results.", "structure": {"cell": {"a": 7.79, "b": 4.048, "c": 10.685, "beta": 103.71}, "sites": [["Au", "2e", 0.0639, 0.25, 0.4267], ["Au", "2e", 0.5957, 0.25, 0.0886], ["Hf", "2e", 0.2257, 0.25, 0.71], ["Te", "2e", 0.5864, 0.25, 0.8158], ["Te", "2e", 0.6922, 0.25, 0.4739], ["Te", "2e", 0.954, 0.25, 0.1637]], "relaxed_in": "r²SCAN+rVV10", "starting_structure": "a calculated one from the Alexandria database"}, "values": {"mean_charges_e": {"Au": -0.44, "Hf": 1.81, "Te": -0.31}, "charges_of_unlike_sites_e": {"Au1": -0.47, "Au2": -0.41, "Te1": -0.24, "Te2": -0.33, "Te3": -0.36}, "mean_basin_volumes_Å3": {"Au": 22.8, "Hf": 14.4, "Te": 34.6}}, "ground_state": {"method": "r²SCAN+rVV10", "program": "our DFT code", "energy_above_hull_meV_per_atom": 66, "magnetic_order": "none"}, "notes_on_the_results": {"notes": ["The remaining notes are on the crystal's structure and ground state.", "Another structure of this formula, one built by analogy with a form of Cu₂HfTe₃, in space group C2/m, lies 21 meV per atom below the crystal.", "The ground state's bands, in r²SCAN+rVV10, touch or overlap only slightly, and that functional can close a real gap."]}, "run_times": {"this_property": ["Our DFT code, r²SCAN+rVV10 single point with Bader charges (12 atoms, 280 k-points): 75 s on 16 vCPUs (Intel Xeon)."]}}